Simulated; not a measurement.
{"step": "MoO2I2* + SiH3* → MoO2I* + SiH3I*", "face": "Mo(321)", "about": "Part of a network of reactions for the thermal atomic layer deposition of Mo on itself. The slab was cut from the crystal at rev-vdW-DF2's lattice (a = 3.149 Å), and is 8.2 Å thick, with its lowest 45% of atoms held. It has narrow (110) terraces, between close-packed steps. In rev-vdW-DF2's tests of this slab with Cl, CO and an adatom, a finer k-mesh than the energies' moved an energy of adsorption by up to 0.02 eV (0.9%), a wider cell (where the site was the same) by 0.010 eV (0.5%), and more held layers by 0.007 eV (0.4%), where the percentages are of those energies' mean size.", "method": "Plane-wave PAW DFT in our DFT code. rev-vdW-DF2 made the structures and vibrations, from starts that learned potentials proposed, and r²SCAN+rVV10, optB88-vdW and RPBE are single points on those structures. optB88-vdW is close kin to rev-vdW-DF2, so their agreement shows little, and RPBE has no dispersion, so it binds large fragments too weakly. A star marks what is adsorbed. Each fragment is alone in its cell on a clean face, where a film that grows is crowded and rough. Energies are electronic, with no zero-point energy unless they say so. The slab is Mo66, with its lowest 30 atoms held, in a cell of 1.11 nm² by 25 Å, with a dipole correction. Its k-mesh is 2×2 shifted for structures and 3×3 for energies, which are extrapolated from a Gaussian smearing of 0.2 eV. Each energy had a search for lower electronic states. rev-vdW-DF2's also tested for a magnet, and the other methods have spin only where it found one. Reactants and products are each at their lowest found, and apart, from runs that aren't among those timed here. For a metal complex that any cycle doses, a whole silane, H2, O2, O3 and N2O, that is only among the forms in which it lands from the gas.", "search": "The learned potential PET-MAD began 36 scans and 80 guesses with the bonds half made, and refined the lowest.", "known_errors": ["Against 9 binding energies of H, O and small molecules on Ru, Rh and Ir, derived from measurements, the mean absolute error was 0.33 eV (29% of the mean size) in rev-vdW-DF2, 0.49 (43%) in r²SCAN+rVV10, 0.33 (29%) in optB88-vdW and 0.29 (25%) in RPBE. In rev-vdW-DF2, all of them were too strong. RPBE's error is mostly that of NH₃ and two alkanes, which it binds too weakly or not at all. In rev-vdW-DF2, 7 differences between them of over 0.2 eV (0.61 on average) were 25% off, and 100% had the right sign. So rev-vdW-DF2 missed our pass mark (0.2 eV and 25%, with differences under 50% off and 85% right in sign). Trends between faces are barely tested. No measured case had a halogen, a precursor or a large ligand, or was on Mo or a compound.", "In all 26 whole reactions that were checked against tabulated enthalpies (of metal halides, carbonyls and RuO₄), all four methods put the way from the gaseous precursor to the film too far uphill, by a mean 1.6 to 1.9 eV a molecule (47% to 57% of the mean size). Their spread doesn't show this error, and how it's shared among the steps is unknown.", "A random 162 steps were searched again on PET-MAD alone, about three times as hard and from another seed. In rev-vdW-DF2 its top was over 0.1 eV lower (about 14% of a typical barrier) in 24, and that much higher in 11. Only 10 of the lower ones were converged saddles that lead to the products, and those were at most 0.5 eV lower.", "As a test of the program alone, VASP made r²SCAN+rVV10 single points on the same structures for 1099 steps of smaller fragments without spin. Its barriers differed from our DFT code's by a mean 0.004 eV (0.6% of their mean size), and by at most 0.03."], "outcome": "Its barrier is unknown, which doesn't show that the step is slow. The search with the potential found no path from these reactants to these products.", "notes": ["SiH3I* has no energy, as it relaxed to SiH2* + H* + I*."], "run_times": ["a search for a fragment's poses with the learned potential PET-MAD (71 atoms): 1,011 s on 16 vCPUs (AMD EPYC).", "a search for a step's saddles with the learned potential PET-MAD (75 atoms): 906 s on 16 vCPUs (AMD EPYC)."]}